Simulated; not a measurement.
{"molecule": "SnMe4", "what": "The cross section and rate for the ionisation of tetramethyltin by electrons, with its polarisability, in the gas", "formula": "C4H12Sn", "ligands": {"Me": "methyl"}, "about": "Each species is calculated as one molecule in vacuum, in its lowest form found. Molecules are chosen to fill series, and some have never been made.", "series": ["The ions of MMe4, in the gas", "The ions of SnMe3X, in the gas", "The ions of SnX4, in the gas", "The ions of SnH₄₋ₙMeₙ, in the gas", "The ions of SnMeₙ, in the gas", "The ions of SnMe₄₋ₙEtₙ, in the gas", "The ions of SnMe₄₋ₙ(vinyl)ₙ, in the gas", "The ions of SnMe₄₋ₙ(SiH3)ₙ, in the gas", "The ions of SnMe₄₋ₙFₙ, in the gas", "The ions of SnMe₄₋ₙClₙ, in the gas", "The ions of SnMe₄₋ₙBrₙ, in the gas", "The ions of SnMe₄₋ₙIₙ, in the gas", "The ions of SnMe₄₋ₙ(NCO)ₙ, in the gas", "The ions of SnMe₄₋ₙ(NH2)ₙ, in the gas", "The ions of SnMe₄₋ₙ(NHMe)ₙ, in the gas", "The ions of SnMe₄₋ₙ(NMe2)ₙ, in the gas", "The ions of SnMe₄₋ₙ(OH)ₙ, in the gas", "The ions of SnMe₄₋ₙ(OMe)ₙ, in the gas", "The ions of SnMe₄₋ₙ(SMe)ₙ, in the gas"], "method": {"structure": "The lowest form found of the neutral, a singlet, from starts that the learned potential OrbMol-v2 proposed. It was relaxed in ωB97X-D3(BJ), in PySCF.", "cross_section": "The binary-encounter-Bethe (BEB) model of Kim and Rudd (Phys. Rev. A 50, 3954), a formula with no fitted constant, on the binding and kinetic energies of Hartree–Fock orbitals from PySCF 2.15.1. Those are in def2-TZVP. The level with the largest share (96%) of the orbital that ωB97X-D3(BJ)'s ion lacks is moved to ωB97M-V's vertical ionisation energy, as is any that lies above that, and the others keep Hartree–Fock's energies, which are often too deep. The rates depend strongly on those levels, so they're rougher than the peak. It's the total over all the ions that a collision gives, but leaves out excitation followed by autoionisation. Orbitals of like energies are listed together. Atoms beyond Ne have that basis uncontracted, and SBKJC core potentials, after Huo and Kim (Chem. Phys. Lett. 319, 576). Ionisation from those cores is left out.", "on_G₀W₀'s_levels": "The same sum, on ωB97X-D3(BJ)'s orbitals in that basis, with their binding energies from PySCF's G₀W₀ (density-fitted, by analytic continuation), and with no level moved. Each estimates a band of the photoelectron spectrum, without spin–orbit coupling, though beyond about 20 eV a real band often breaks up into satellites. Levels that DFT puts deeper than 40 eV only keep DFT's energies, and are marked so. A level's make-up is Löwdin's, in the free atoms' orbitals.", "dipole_and_polarisability": "ωB97M-V without its VV10 term, in PySCF, with all electrons in x2c-TZVPPall and diffuse functions. The polarisability is the electronic part alone, from the dipole in small static fields."}, "checks_against_measurements": ["On 13 measured peak cross sections of main-group molecules (etchants, CO2 and halides of Si, Ga, Ge and Sn), BEB on Hartree–Fock's levels is off by a mean of 1.54 Å² (20.6%), and it misses the limits that were set beforehand (20% in values, 50% in their differences, and 85% of those with the right sign). Its mean signed error is -9.8%, and its largest is 3.71 Å². Its differences between related molecules are 38% off, and 10 of the 11 that are clearly not zero have the right sign. On those 13, BEB on G₀W₀'s levels is off by 22.7%, and misses the limits too. On 7 more (alcohols, oxides of nitrogen and C2H2), which are too few to judge, the two are off by 12.5% and 20.6%, or 16.1% and 19.5% with a rough value for SiMe4.", "The rates, and the cross sections away from the peak, aren't checked.", "On 240 measured photoelectron bands up to 20 eV, of 50 small closed-shell molecules with no metal (matched in order), G₀W₀ is off by a mean of 0.24 eV (1.6%) and at most 1.0 eV, which passes the limit of 3% that was set beforehand. On 58 measured first bands of closed shells, many with heavy atoms, G₀W₀ is off by a mean of 0.15 eV (1.3%) and at most 0.5 eV, which passes the limit of 3% that was set beforehand. Radicals' aren't checked.", "On 16 measured polarisabilities (of hydrides, halides, three metallocenes and OsO4), ωB97M-V is off by a mean of 0.31 Å³ (3.6%), which passes the limit of 6% that was set beforehand, as do its trends. It had no case like this one, so this counts as unchecked."], "vertical_ionisation_energy_eV": {"ωB97M-V": 9.66, "PBE0-D3(BJ)": 9.36, "r²SCAN-D4": 9.16, "B2GP-PLYP-D3(BJ)": 9.57, "CCSD(T)": 9.71}, "Hartree–Fock_orbitals_[binding_eV,kinetic_eV,electrons]": [[10.6, 25.8, 6, "moved to the ionisation energy"], [14.6, 25.6, 10], [15.0, 23.9, 6], [16.0, 17.8, 2], [24.7, 32.6, 6], [25.6, 28.9, 2], [304.9, 436.0, 8]], "BEB_cross_section_Å²": {"10 eV": 0.16, "12 eV": 1.16, "15 eV": 2.62, "20 eV": 6.69, "30 eV": 12.0, "50 eV": 16.0, "70 eV": 16.5, "100 eV": 15.7, "200 eV": 12.1, "500 eV": 6.88, "1000 eV": 4.12}, "its_peak": {"eV": 67, "Å²": 16.5}, "BEB_rate_coefficient_for_Maxwellian_electrons_m³_per_s": {"kT = 2 eV": {"value": 5.4e-16, "with_the_methods'_highest_and_lowest_ionisation_energies": [5.2e-16, 7.3e-16]}, "kT = 3 eV": {"value": 4e-15, "with_the_methods'_highest_and_lowest_ionisation_energies": [3.9e-15, 4.9e-15]}, "kT = 5 eV": {"value": 2.5e-14, "with_the_methods'_highest_and_lowest_ionisation_energies": [2.4e-14, 2.8e-14]}, "kT = 10 eV": {"value": 1.2e-13, "with_the_methods'_highest_and_lowest_ionisation_energies": [1.2e-13, 1.3e-13]}}, "on_G₀W₀'s_levels": {"G₀W₀_levels_[binding_eV,kinetic_eV,electrons,make-up]": [[10.1, 26.7, 6, "72% C 2p"], [13.8, 26.2, 10, "59% C 2p, 39% H 1s"], [14.1, 24.1, 6, "59% C 2p, 35% H 1s"], [14.9, 18.3, 2, "57% C 2p, 30% Sn 5s"], [21.8, 33.5, 6, "52% C 2s, 39% H 1s"], [22.5, 28.9, 2, "50% C 2s, 35% H 1s"], [279.0, 435.5, 8, "99% C 1s", "DFT's"]], "BEB_cross_section_Å²": {"12 eV": 0.858, "15 eV": 2.68, "20 eV": 7.06, "30 eV": 12.9, "50 eV": 17.0, "70 eV": 17.5, "100 eV": 16.6, "200 eV": 12.7, "500 eV": 7.23, "1000 eV": 4.32}, "its_peak": {"eV": 66, "Å²": 17.5}, "BEB_rate_coefficient_for_Maxwellian_electrons_m³_per_s": {"kT = 2 eV": 4.6e-16, "kT = 3 eV": 3.8e-15, "kT = 5 eV": 2.5e-14, "kT = 10 eV": 1.3e-13}, "agreement": "Its first level, at 10.05 eV, is 3% above ωB97M-V's vertical ionisation energy without its spin–orbit shift. Its peak is 6% above that on Hartree–Fock's levels, and its rate at kT = 3 eV is 5% below theirs."}, "in_ωB97M-V": {"dipole_moment_D": 0.0, "mean_polarisability_Å³": 13.8}, "atoms_in_ωB97X-D3(BJ)_Å": "Sn 0.000 0.000 0.000; C -1.840 -1.074 0.163; H -1.731 -1.932 0.844; H -2.156 -1.453 -0.821; H -2.636 -0.422 0.554; C 0.581 0.714 1.928; H -0.188 1.385 2.341; H 1.528 1.271 1.867; H 0.719 -0.124 2.628; C 1.516 -1.296 -0.765; H 1.666 -2.157 -0.096; H 1.236 -1.677 -1.759; H 2.474 -0.761 -0.859; C -0.256 1.657 -1.325; H 0.681 2.225 -1.422; H -0.555 1.310 -2.326; H -1.035 2.338 -0.949", "run_times": ["ωB97X-D3(BJ) relaxations of a neutral species, with its vibrations, and its single points in four functionals and with spin–orbit coupling, and its ions at that structure, its Hartree–Fock orbitals and its dipole in small fields, in PySCF (17 atoms): 621 s on 8 vCPUs (AMD EPYC).", "ωB97X-D3(BJ) single points of a neutral and its cation, with the neutral's Hartree–Fock orbitals and G0W0 levels, in PySCF (17 atoms): 60 s on 4 vCPUs (Intel Xeon)."]}